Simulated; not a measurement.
{"formula": "Co6GaB2", "space_group": "Immm", "property": "magnetic ground state among collinear orders", "method": {"name": "r²SCAN", "program": "dft", "known_error": "On metals of V to Ni other than oxides and halides in our tests, it told rightly whether a magnet has a net moment or is an antiferromagnet in 82 of 96, made strong magnets' net moments 14% too large on average, and gave moments to 13 of 22 that have no magnetic order. Its competing phases and elements may have used any of our builds. Put on one zero, their energies agreed within 0.13 meV per atom in nine of ten, but about one magnetic run in fifty ended in another state."}, "notes": ["The moments are spins alone, and a site's is that within a sphere whose radius is about 0.4 of its atom's shortest bond.", "A label such as Co1 counts that element's sites, in the structure's order.", "Moments that are too large can reverse the polarisation's sign, as they do in iron.", "r²SCAN puts the magnetic metals Cr, Fe and Co too low in energy beside many of their compounds, so one that has been made can seem unstable, most of all where that element is among its competing phases.", "In our tests r²SCAN made most magnetic metals' net moments too large, a few by over half. A weak moment can be several times too large, and even a large one may not be real."], "caution": "Some of these results are doubtful; see the notes after them.", "values": {"magnetic_order": "ferromagnetic", "kind_of_order_is_decided_in_this_method": true, "net_moment_μB_per_formula_unit": 7.39, "magnetisation_T": 0.99, "site_moments_μB": {"Co1": 1.4, "Co2": 1.35, "Co3": 1.24, "Ga1": -0.06, "Ga2": -0.06, "B1": -0.06, "B2": -0.05}, "spin_polarisation_at_fermi_level_percent": -46, "list_of_orders": [{"order": "parallel spins", "energy_meV_per_magnetic_atom": 0}, {"order": "spins opposed in none of the Co1–Co2 pairs at 2.44 Å, half of the Co1–Co3 pairs at 2.49 Å, none of the Co3–Co3 pairs at 2.63 Å and all of the Co2–Co2 pairs at 2.75 Å", "energy_meV_per_magnetic_atom": 25}, {"order": "spins opposed in none of the Co1–Co2 pairs at 2.44 Å and all of the Co2–Co2 pairs at 2.75 Å (1.5 μB on only 2/3 of the Co)", "energy_meV_per_magnetic_atom": 29}, {"order": "spins opposed in all of the Co1–Co2 pairs at 2.44 Å, none of the Co1–Co3 pairs at 2.49 Å, none of the Co3–Co3 pairs at 2.63 Å and none of the Co2–Co2 pairs at 2.75 Å", "energy_meV_per_magnetic_atom": 62}]}, "structure": {"cell": {"a": 6.686, "b": 6.849, "c": 7.565}, "sites": [["Co", "8l", 0, 0.2074, 0.2403], ["Co", "8m", 0.3027, 0, 0.3182], ["Co", "8n", 0.2956, 0.1917, 0], ["Ga", "2a", 0, 0, 0], ["Ga", "2c", 0.5, 0.5, 0], ["B", "4g", 0, 0.3532, 0], ["B", "4j", 0.5, 0, 0.1179]], "relaxed_in": "r²SCAN", "starting_structure": "a calculated one from the Alexandria database"}, "ground_state": {"method": "r²SCAN", "program": "dft", "energy_above_hull_meV_per_atom": 75}, "notes_on_the_results": {"notes": ["By their coarse meshes of k-points, the list's energies can be several meV off.", "The polarisation is averaged over about 0.1 eV, and is negative since it favours the minority spin.", "This is the lowest state found from 21 collinear starts. The list's distances and energies, per Co, are from rougher runs with fewer k-points, on the structure relaxed from parallel spins. With the two compared states relaxed and with the full k-points, the best other state lies 17.5 meV per Co higher. The list leaves out further states, from +82 up."]}}